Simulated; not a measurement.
{"formula": "NaSrCd2F8", "space_group": "Pmmm", "property": "relaxed structure and formation energy", "method": {"name": "r²SCAN", "program": "dft", "known_error": "On oxides and halides in our tests, it missed measured formation enthalpies by 0.07 eV per atom and volumes by 1% on average. Its competing phases and elements may have used any of our builds. Put on one zero, their energies agreed within 0.13 meV per atom in nine of ten, but about one magnetic run in fifty ended in another state."}, "notes": ["A learned potential took the relaxation's first steps, and DFT finished it. No distortion of lower symmetry was looked for, except any that an order of spins or orbitals brings, so the crystal may be unstable against one.", "The hull is built from a list of measured and predicted phases of these elements, in the same method. Most of those were relaxed by a learned potential and then loosely by DFT, which in a few left the potential's cell as it was.", "The states at the Fermi level are averaged over about 0.1 eV.", "A label such as F1 counts that element's sites, in the structure's order.", "The formation energy is relative to bcc Na, fcc Sr (ferromagnetic in r²SCAN, unlike the real metal; the moments lower that metal by about 8 meV per Sr atom), hcp Cd and F₂ molecules.", "Our list of phases has no other structure of this formula, so none was compared.", "r²SCAN can give a metal moments that are too large, or that the real one lacks, and can choose the wrong order."], "caution": "Some of these results are doubtful; see the notes after them.", "structure": {"cell": {"a": 3.853, "b": 5.603, "c": 7.629}, "sites": [["Na", "1a", 0, 0, 0], ["Sr", "1c", 0, 0, 0.5], ["Cd", "2t", 0.5, 0.5, 0.24], ["F", "2o", 0.5, 0.2603, 0], ["F", "2p", 0.5, 0.2692, 0.5], ["F", "4u", 0, 0.2656, 0.2428]], "relaxed_in": "r²SCAN", "before_relaxation": {"source": "a calculated one from the Alexandria database", "space_group": "Pmmm", "cell": {"a": 3.938, "b": 5.681, "c": 7.796}, "sites": [["Na", "1a", 0, 0, 0], ["Sr", "1c", 0, 0, 0.5], ["Cd", "2t", 0.5, 0.5, 0.241], ["F", "2o", 0.5, 0.2591, 0], ["F", "2p", 0.5, 0.2655, 0.5], ["F", "4u", 0, 0.2646, 0.2449]]}}, "values": {"formation_energy_eV_per_atom": -2.744, "energy_above_hull_meV_per_atom": 60, "cohesive_energy_eV_per_atom": 3.75, "band_gap_eV": 0.0, "states_at_fermi_level_per_eV_per_atom": 0.58, "unenhanced_sommerfeld_coefficient_mJ_per_K2_per_mol_of_atoms": 1.37, "density_g_per_cm3": 4.91, "volume_Å3_per_atom": 13.72, "magnetic_order": "ferromagnetic", "kind_of_order_is_decided_in_this_method": false, "net_moment_μB_per_formula_unit": 1.0, "dimensions_of_bonding": 3, "is_polar": false, "nearest_neighbours_Å": {"Cd–F": 2.27, "Na–F": 2.38, "Sr–F": 2.45}, "neighbours": {"Na": "8 F (4 at 2.38 and 4 at 2.42 Å) [NaF₈ cube]", "Sr": "8 F (4 at 2.45 and 4 at 2.46 Å) [SrF₈ cube]", "Cd": "8 F (2 at 2.27, 4 at 2.33 and 2 at 2.37 Å) [CdF₈ cube]", "F1": "2 Cd at 2.27 Å and 2 Na at 2.42 Å", "F2": "2 Cd at 2.37 Å and 2 Sr at 2.45 Å", "F3": "2 Cd at 2.33 Å, 1 Na at 2.38 Å and 1 Sr at 2.46 Å"}, "shortest_distances_of_other_pairs_Å": {"Cd–Cd": 3.66, "Na–Sr": 3.81, "Na–Na": 3.85, "Sr–Sr": 3.85, "Na–Cd": 3.86, "Sr–Cd": 3.94}, "lowest_mixture_of_other_formulas": [{"formula": "CdF2", "space_group": "Fm-3m", "share_of_atoms": 0.5, "formation_energy_eV_per_atom": -2.495, "structure_is_from": "the Materials Project"}, {"formula": "SrF2", "space_group": "Fm-3m", "share_of_atoms": 0.25, "formation_energy_eV_per_atom": -4.24, "structure_is_from": "the Materials Project"}, {"formula": "NaF", "space_group": "Fm-3m", "share_of_atoms": 0.167, "formation_energy_eV_per_atom": -2.951, "structure_is_from": "the Materials Project"}, {"formula": "F2", "space_group": "C2/c", "share_of_atoms": 0.083, "formation_energy_eV_per_atom": -0.048, "structure_is_from": "the Materials Project"}], "energy_above_that_mixture_meV_per_atom": 60}, "notes_on_the_results": {"notes": ["Through its 8 F, Na shares edges with 2 Na, 2 Sr and 8 Cd. Through its 8 F, Sr shares edges with 2 Na, 2 Sr and 8 Cd. Through its 8 F, Cd shares edges with 4 Na, 4 Sr and 4 Cd.", "The magnetic order is undecided, since the lowest states are too close to rank with confidence.", "Its Fermi level lies about 0.3 eV below a gap of about 4.9 eV, with 1 hole between them for every 12 atoms. The crystal's carriers and moments are those of holes in its anions' p bands. A functional without exact exchange spreads such holes too far, and so can a hybrid on the same symmetric structure. A real crystal would probably trap them, on single anions or in bonds between two, and not be a magnetic metal."]}, "run_times": {"relaxation_and_ground_state": ["The learned potential PET-MAD, first guess at the structure, which DFT may not use (12 atoms): 10 s on 4 vCPUs (AMD EPYC).", "r²SCAN single point, 9 runs (12 atoms): from 10 s (144 k-points, light settings) to 41 s (180 k-points, spin-polarised, light settings) on 4 vCPUs (Intel Xeon), summing to 3.3 min.", "r²SCAN single point, 19 runs (spin-polarised): from 11 s (24 atoms, 72 k-points, light settings) to 65 s (24 atoms, 324 k-points) on 16 vCPUs, summing to 6.6 min.", "r²SCAN relaxation (12 atoms, 240 k-points, spin-polarised, 5 steps): 22 s on 16 vCPUs (Intel Xeon).", "r²SCAN single point with band energies, 2 runs (12 atoms, 648 k-points, spin-polarised): 24 s (bands at 8 k-points) and 29 s (bands at 212 k-points) on 16 vCPUs (Intel Xeon).", "Together these used 2.3 vCPU-hours."]}}